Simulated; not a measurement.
{"formula": "Bi4Ge3O12", "space_group": "I-43d", "property": "relaxed structure and ground state", "method": {"name": "PBE0", "program": "dft", "in_general": "The crystal is relaxed with density functional theory in a plane-wave PAW code, using PBE0, a hybrid functional with a quarter of exact exchange, with spin. DFT starts from a learned potential's guess (PET-MAD or PET-OMat) where that lies near the starting structure, and from the starting structure too where the guess goes far. A few collinear magnetic orders are tried wherever a moment survives, and the relaxation keeps the starting symmetry unless such an order lowers it. All this is at 0 K, for perfectly ordered crystals, without zero-point energy, spin–orbit coupling, a Hubbard U or long-range dispersion forces. Here r²SCAN relaxes each crystal first and searches its magnetic orders. PBE0 then relaxes it again on a coarser k-mesh, and its energy is corrected to the usual mesh by the change that r²SCAN shows between the two. In HSE06, where we tested it, that leaves an error of about 2 meV per atom in an insulator, and up to 20 in a metal. Where both functionals give a crystal no moments and a gap of over 0.15 eV, and r²SCAN shows that the coarser mesh displaces its structure, that is corrected in the same way.", "caveats": ["Spin–orbit coupling, which is left out, may narrow this gap. In our tests on 266 insulators with bismuth, pooled over methods from PBE and r²SCAN to hybrids and G₀W₀, it took 0.45 eV off the gap in the median, and up to 1.7."]}, "values": {"volume_Å3_per_atom": 15.68, "density_g_per_cm3": 6.95, "formation_energy_eV_per_atom": -1.487, "band_gap_eV": 5.71, "least_direct_gap_eV": 5.76, "magnetic_order": "none"}, "structure": {"cell": {"a": 10.601}, "sites": [["Bi", "16c", 0.0898, 0.0898, 0.0898], ["Ge", "12a", 0.375, 0, 0.25], ["O", "48e", 0.0384, 0.1225, 0.6807]], "relaxed_in": "PBE0", "starting_structure": "a measured one from the Crystallography Open Database", "before_relaxation": {"space_group": "I-43d", "cell": {"a": 10.524}, "sites": [["Bi", "16c", 0.0875, 0.0875, 0.0875], ["Ge", "12a", 0.375, 0, 0.25], ["O", "48e", 0.0377, 0.1233, 0.6805]]}}, "measured": ["Measured at an unlisted temperature: a = 10.524 Å (Kristallografiya 35, 361, 1990; COD 1536787). The relaxed volume is 2.2% larger. In the measured cell, the relaxed fractional coordinates put every atom within 0.05 Å of its measured place."], "notes_on_the_results": {"notes": ["Relaxed Bi₄Ge₃O₁₂: space group I-43d, 38 atoms in the primitive cell, 15.68 Å³ per atom, 6.95 g/cm³", "Neighbours: Bi has 6 O (3 at 2.15 and 3 at 2.65 Å) [BiO₃ trigonal pyramid]. Ge has 4 O at 1.75 Å [GeO₄ tetrahedron, angles 106 to 117°]. O has 1 Ge at 1.75 Å and 2 Bi at 2.15 and 2.65 Å. The shortest Bi–Ge distance is 3.60 Å and Bi–Bi 3.89 Å.", "Formation energy: −1.487 eV per atom, from rhombohedral Bi (space group R-3m), Ge (space group Fd-3m) and O₂ molecules.", "Magnetism: no moments.", "r²SCAN had relaxed the crystal to 15.42 Å³ per atom.", "Band gap (PBE0): 5.71 eV, indirect, from H to a point near k = (0.6, 0, 0). At their nearest, the two edges' k-points lie 0.24 Å⁻¹ apart. The least direct gap is 5.76 eV, at a point near k = (0.8, 0, 0). Spin–orbit coupling, which is left out, may narrow this gap. In our tests on 266 insulators with bismuth, pooled over methods from PBE and r²SCAN to hybrids and G₀W₀, it took 0.45 eV off the gap in the median, and up to 1.7. On this structure r²SCAN's gap is 4.21 eV, and its least direct gap is 4.25 eV. Here k is in the reciprocal axes of the conventional cell."]}, "run_times": {"this_calculation": ["The learned potential PET-MAD, first guess at the structure, which DFT may not use (38 atoms): 11 s on 4 vCPUs (AMD EPYC).", "r²SCAN single point, 4 runs (38 atoms): from 16 s (2×2×2 k-mesh) to 1.7 min (3×3×3 k-mesh, spin-polarised) on 4 vCPUs, summing to 4.2 min.", "r²SCAN relaxation (38 atoms, 3×3×3 k-mesh, 6 steps): 32 s on 16 vCPUs (Intel Xeon).", "PBE0 relaxation (38 atoms, 2×2×2 k-mesh, 5 steps): 5.3 min on 16 vCPUs (Intel Xeon).", "r²SCAN single point with band energies, 2 runs (38 atoms, 3×3×3 k-mesh): 22 s (bands at 17 k-points) and 45 s (bands at 23 k-points) on 16 vCPUs.", "PBE0 single point with band energies (38 atoms, 2×2×2 k-mesh, bands at 2 k-points): 2.3 min on 16 vCPUs (AMD EPYC).", "Together these used 2.8 vCPU-hours."]}}